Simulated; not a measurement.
{"formula": "VFeRuIr", "space_group": "Pmmm", "property": "optical response and colour of a metal", "method": {"name": "r²SCAN", "program": "dft", "known_error": "In our tests on 21 metals, its reflectance near 633 nm missed the measured one by 4 percentage points in the median, but by 19 to 28 in copper, TiN and AuAl₂, and in an earlier test by 38 in VN."}, "notes": ["The spectrum is that of independent particles, without local fields or spin–orbit coupling. The free electrons' damping isn't calculated, but taken as 0.1 eV. The transitions between bands are smeared by 0.1 eV, and their lifetimes, which would smooth peaks and dips, are left out.", "A reflectance is a flat surface's at normal incidence, and the colour is that of its mirror reflection in daylight. They and ε are means over polarisations. The film is free-standing and has that mean ε, and the sunlight is AM1.5G. The sphere is far smaller than the wavelength, and a value for a range is a mean over photon energy.", "These are the figures of the magnetic order that is given, and can change much with that order. The plasma energy and colour can be far off if the moments are false.", "The lowest plasmon is taken as the first energy at which ε₁ rises through zero with an ε₂ under 2, or under 5 if that zero is sharp.", "The remaining notes are on the crystal's structure and ground state.", "r²SCAN puts the magnetic metals Cr, Fe and Co too low in energy beside many of their compounds, so one that has been made can seem unstable, most of all where that element is among its competing phases.", "r²SCAN can give a metal moments that are too large, or that the real one lacks, and can choose the wrong order."], "values": {"unscreened_plasma_energy_of_free_electrons_eV": 4.48, "least_unscreened_plasma_energy_over_polarisations_eV": 3.99, "polarisation_of_plasmon_and_onset": "along c", "lowest_plasmon_eV": null, "interband_onset_eV": null, "reflectance_percent": {"450 nm": 67, "550 nm": 65, "633 nm": 64, "650 nm": 64}, "permittivity_at_633_nm": {"ε1": 1.2, "ε2": 42}, "interband_ε2": {"0.5 eV": 80, "0.75 eV": 58, "1 eV": 54, "1.25 eV": 53, "1.5 eV": 51, "2 eV": 41, "3 eV": 31, "5 eV": 9.0}, "colour_CIELAB": {"L*": 84, "a*": 1, "b*": -2, "C*": 2}, "sunlight_absorbed_by_an_opaque_piece_percent": 33, "daylight_through_a_10_nm_film_percent": 9, "width_of_hyperbolic_range_eV": 0.0, "absorption_of_a_small_sphere_in_water_um2_per_um3": {"400 to 700 nm": 6.8, "700 to 1350 nm": 2.7}, "mean_interband_ε2_from_800_to_2500_nm": 57}, "structure": {"cell": {"a": 3.422, "b": 3.894, "c": 3.962}, "sites": [["V", "1a", 0, 0, 0], ["Fe", "1g", 0, 0.5, 0.5], ["Ru", "1f", 0.5, 0.5, 0], ["Ir", "1d", 0.5, 0, 0.5]], "relaxed_in": "r²SCAN", "starting_structure": "a calculated one from the Alexandria database"}, "ground_state": {"method": "r²SCAN", "program": "dft", "energy_above_hull_meV_per_atom": 67, "magnetic_order": "antiferromagnetic"}, "notes_on_the_results": {"notes": ["The free electrons' plasma energy is 4.48 eV (4.0 along a, 4.4 along b and 5.0 along c). The plasmon is given for light polarised along c, where the crystal conducts best. That polarisation's ε₁ first rises through zero at 1.02 eV, but with an ε₂ of 55 that is too damped to count as a plasmon. That polarisation has no plasmon up to 24 eV.", "For light polarised along c, the ε₂ of the transitions between bands is already over 1 at 0.3 eV, the lowest energy that is looked at, so no onset is given.", "At 633 nm, by axis, ε is 1.5 + 50i along a, 2.3 + 38i along b and −0.15 + 38i along c. Depending on the polarisation, it reflects 67% along a, 63% along b and 63% along c, a contrast of 4 points.", "The absorption of a small sphere of it in water has no strong, clear peak between 0.5 and 5 eV, but rises to 53 μm² per μm³ by 5 eV. The sphere's plasmon needs ε₁ near −3.5 and a small ε₂.", "From 1.61 eV to 2.36 eV, ε₁ is negative for one polarisation and positive for another, and that is the widest of several such stretches. But to count as hyperbolic it has to be larger in size than ε₂ in both, and no such range is 0.05 eV wide. Within that stretch it comes nearest at 2.19 eV, where ε is −4.7 + 47i along a, 3.8 + 39i along b and 0.34 + 36i along c."]}, "run_times": {"this_property": ["r²SCAN single point with independent-particle optics (8 atoms, 900 k-points, 225-point k-mesh for the optics, 138 bands, k·p interpolation between the k-points, spin-polarised): 80 s on 16 vCPUs (AMD EPYC)."]}}